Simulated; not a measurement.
{"formula": "MoMnSb", "space_group": "F-43m", "property": "magnetic ordering temperature, exchange couplings and magnons", "method": {"name": "r²SCAN linear response, with a classical Monte Carlo", "program": "The DFT code and UppASD 6.0.2"}, "notes": ["The spins are turned slightly, with all the electrons free to relax, and the energy is mapped on E = −Σ J e·e over pairs of unit vectors, so a positive J favours parallel spins.", "The magnons are from linear spin-wave theory without anisotropy.", "The Curie–Weiss temperature is much rougher than an ordering temperature, and can have the wrong sign where couplings compete.", "A coupling's neighbours are the number of such pairs that an atom of its first site has, on average.", "The values leave out spin–orbit coupling.", "The remaining notes are on the crystal's structure and ground state.", "r²SCAN can give a metal moments that are too large, or that the real one lacks, and can choose the wrong order."], "caution": "Some of these results are doubtful; see the notes after them.", "structure": {"cell": {"a": 5.889}, "sites": [["Mo", "4a", 0, 0, 0], ["Mn", "4c", 0.25, 0.25, 0.25], ["Sb", "4b", 0.5, 0.5, 0.5]], "relaxed_in": "r²SCAN", "starting_structure": "a calculated one from the Open Quantum Materials Database"}, "values": {"neel_temperature_K": 39, "mean_field_temperature_K": 60, "curie_weiss_temperature_K": -143, "model_keeps_the_order": true, "magnon_bandwidth_meV": 62, "fastest_magnon_speed_km_per_s": 31, "slowest_magnon_speed_km_per_s": 18, "mean_spins_by_hirshfeld_partitioning_μB": {"Mn": 0.92}, "chief_couplings": [{"pair": "Mn–Mn", "distance_Å": 4.16, "neighbours": 6, "spins": "opposed", "J_meV": -3.13}, {"pair": "Mn–Mn", "distance_Å": 4.16, "neighbours": 6, "spins": "parallel", "J_meV": -2.25}, {"pair": "Mn–Mn", "distance_Å": 5.89, "neighbours": 6, "spins": "opposed", "J_meV": -1.79}, {"pair": "Mn–Mn", "distance_Å": 7.21, "neighbours": 24, "spins": "half opposed", "J_meV": {"from": 0.21, "to": 0.29}}, {"pair": "Mn–Mn", "distance_Å": 8.33, "neighbours": 12, "spins": "parallel", "J_meV": 0.47}, {"pair": "Mn–Mn", "distance_Å": 9.31, "neighbours": 12, "spins": "parallel", "J_meV": -0.36}, {"pair": "Mn–Mn", "distance_Å": 9.31, "neighbours": 12, "spins": "opposed", "J_meV": -0.14}]}, "ground_state": {"method": "r²SCAN", "program": "dft", "energy_above_hull_meV_per_atom": 284, "magnetic_order": "antiferromagnetic"}, "notes_on_the_results": {"notes": ["The state that began with all its spins parallel has lost its moments, and lies 5.6 meV per spin above this order in r²SCAN, which is far less than parallel spins do in the model. So its spins don't follow the model, and none of these values can be relied on.", "In this calculation it is an insulator, with a gap of 0.22 eV. That is judged on a k-mesh, between whose points so narrow a gap may close. The moment on Mo (0.24 μB) counts as induced, and not as a spin. Induced moments are by Hirshfeld's partitioning. The spins of Mn are given the atoms' own moments, by Hirshfeld's partitioning, since the DFT code's figure for the moment that turns with each is much smaller, or of the other sign. The magnons depend on that choice, and are rough.", "All of one atom's couplings add up to: Mn +17.9 meV. In such a sum each counts as positive where it favours this order. The model fades them out between 7 and 14 Å, and each sum is of the faded ones, though the chief couplings are given whole. Pairs that the crystal's symmetry relates have different couplings in this order, which no Heisenberg model on a rigid lattice would give. The couplings are therefore averaged for all but the magnons, and then add up to: Mn +15.6 meV. In the model, parallel spins lie 26 meV per spin above this order, with the structure held.", "In the model this order is stable against every small turn, so no spiral, canting or other order lies lower.", "Couplings that oppose this order cancel 59% of those that favour it. The Monte Carlo's figure is sensitive to errors in that share.", "The response is on a k-mesh of 256 points, with a smearing of 0.05 eV.", "Moments this small change their size as they turn, which the model leaves out, so the temperatures may be wrong by a factor of two or more.", "The remaining notes are on the crystal's structure and ground state.", "The ground state's bands, in r²SCAN, touch or overlap only slightly, and that functional can close a real gap."]}, "run_times": {"this_property": ["r²SCAN single point (6 atoms, 196 k-points, spin-polarised, light settings): 23 s on 4 vCPUs (AMD EPYC).", "r²SCAN single point with exchange couplings (6 atoms, 256 k-points, spin-polarised): 2.5 min on 16 vCPUs (Intel Xeon).", "UppASD, classical Heisenberg Monte Carlo temperature scan with the model's ground state and spin waves (2 spins and 224 couplings per cell, supercells of some thousands of spins): 2.0 min on 2 vCPUs (AMD EPYC).", "Together these used 45 vCPU-minutes."]}}